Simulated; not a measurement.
{"formula": "MoNi5Rh6", "space_group": "Cmmm", "property": "band gap", "method": {"name": "HSE06, without phonons or spin–orbit coupling", "program": "dft", "known_error": "In our tests HSE06 closed several narrow gaps, of up to 0.3 eV, and an optical one of 0.75 eV. A zero can also be false where the real crystal has a lower symmetry."}, "notes": ["The remaining notes are on the crystal's structure and ground state.", "r²SCAN can give a metal moments that are too large, or that the real one lacks, and can choose the wrong order."], "values": {"band_gap_eV": 0.0}, "structure": {"cell": {"a": 3.76, "b": 11.244, "c": 7.209}, "sites": [["Mo", "2a", 0, 0, 0], ["Ni", "2d", 0, 0, 0.5], ["Ni", "4i", 0, 0.3333, 0], ["Ni", "4j", 0, 0.3369, 0.5], ["Rh", "4l", 0, 0.5, 0.2508], ["Rh", "8n", 0, 0.1687, 0.251]], "relaxed_in": "r²SCAN", "starting_structure": "a calculated one from the Alexandria database"}, "ground_state": {"method": "r²SCAN", "program": "dft", "energy_above_hull_meV_per_atom": 55, "band_gap_eV": 0.0, "magnetic_order": "ferromagnetic"}, "notes_on_the_results": {"notes": ["Neither spin has a gap at the Fermi level in HSE06.", "HSE06's result is from a start with a U on the d or f orbitals (but none in the result), which ends 12 meV per atom below the usual start, with no atom moved."]}, "run_times": {"this_property": ["HSE06 single point with band energies, 2 runs (12 atoms, 96 k-points, bands at 11 k-points, spin-polarised): 1.9 to 3.5 min each on 16 vCPUs (Intel Xeon).", "HSE06 single point (12 atoms, 96 k-points, spin-polarised): 57 s on 16 vCPUs (Intel Xeon).", "Together these used 1.7 vCPU-hours."]}}